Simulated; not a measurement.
{"formula": "Ba5Dy8Zn4O21", "space_group": "I4/m", "property": "infrared spectrum", "method": {"name": "r²SCAN, from the harmonic vibrations at Γ and the Born charges", "program": "our DFT code", "known_error": "In our tests of r²SCAN on 200 measured infrared and Raman lines of 41 crystals, half of the frequencies were within 1.6% and nine in ten within 7%, soft ones worst, but no intensity was compared with a measurement; none of those tests used our PAW files with 4f in the core."}, "notes": ["By symmetry, the optical modes are 16Ag + 16Bg + 11Eg, seen in Raman spectra alone; 12Au + 17Eu, seen in infrared spectra alone; and 11Bu, seen in neither.", "Only a few kinds of bond are examined in naming a mode's motion, so it may also stretch others.", "The lines are at their harmonic, transverse frequencies. Stability away from Γ wasn't calculated. Intensities are areas, averaged over directions and for a mole of the formula as it's written. A relative one has the largest as 100, and is null where symmetry forbids the line. Brackets give the direction of the field that is absorbed. Only the main shares of the kinetic energy are given.", "The remaining notes are on the crystal's structure and ground state.", "Dy is calculated as trivalent, with its 4f electrons held in the core, so their moment and levels are left out. Its PAW file is pslibrary's, regenerated with an added f projector that was set by agreement with VASP.", "The gap in r²SCAN is usually too narrow, but the 4f levels that are left out, above all Pr's and Tb's, can really lie inside a wide gap, and make the real one narrower still."], "values": {"infrared_active_lines": 29, "strongest_line_cm-1": 326, "its_intensity_km_per_mol": 5946, "total_intensity_km_per_mol": 27752, "highest_polar_longitudinal_frequency_cm-1": 602, "lines": [{"frequency_cm-1": 66, "symmetry": "Bu", "relative_intensity": null, "raman_active": false, "kinetic_energy": "Dy 80%"}, {"frequency_cm-1": 68, "symmetry": "Ag", "relative_intensity": null, "raman_active": true, "kinetic_energy": "Ba 79%, Dy 16%"}, {"frequency_cm-1": 77, "symmetry": "Eg", "relative_intensity": null, "raman_active": true, "kinetic_energy": "Ba 55%, Dy 25%"}, {"frequency_cm-1": 81, "symmetry": "Au (∥ c)", "relative_intensity": 2, "raman_active": false, "kinetic_energy": "Ba 81%, Dy 16%"}, {"frequency_cm-1": 81, "symmetry": "Eu (⊥ c)", "relative_intensity": 3, "raman_active": false, "kinetic_energy": "Ba 69%, Dy 21%"}, {"frequency_cm-1": 85, "symmetry": "Bg", "relative_intensity": null, "raman_active": true, "kinetic_energy": "Ba 66%, Dy 28%"}, {"frequency_cm-1": 89, "symmetry": "Bg", "relative_intensity": null, "raman_active": true, "kinetic_energy": "Ba 68%, Zn 15%"}, {"frequency_cm-1": 92, "symmetry": "Eu (⊥ c)", "relative_intensity": 1, "raman_active": false, "kinetic_energy": "Ba 69%, Dy 20%"}, {"frequency_cm-1": 98, "symmetry": "Eu (⊥ c)", "relative_intensity": 1, "raman_active": false, "kinetic_energy": "Ba 71%, Dy 24%"}, {"frequency_cm-1": 99, "symmetry": "Bu", "relative_intensity": null, "raman_active": false, "kinetic_energy": "Ba 66%"}, {"frequency_cm-1": 102, "symmetry": "Ag", "relative_intensity": null, "raman_active": true, "kinetic_energy": "Dy 77%, Ba 17%"}, {"frequency_cm-1": 105, "symmetry": "Eg", "relative_intensity": null, "raman_active": true, "kinetic_energy": "Dy 51%, Ba 37%"}, {"frequency_cm-1": 111, "symmetry": "Au (∥ c)", "relative_intensity": 3, "raman_active": false, "kinetic_energy": "Ba 58%, Dy 36%"}, {"frequency_cm-1": 117, "symmetry": "Eu (⊥ c)", "relative_intensity": 0, "raman_active": false, "kinetic_energy": "Dy 61%, Ba 30%"}, {"frequency_cm-1": 120, "symmetry": "Bg", "relative_intensity": null, "raman_active": true, "kinetic_energy": "Dy 71%, Ba 25%"}, {"frequency_cm-1": 125, "symmetry": "Ag", "relative_intensity": null, "raman_active": true, "kinetic_energy": "Dy 88%"}, {"frequency_cm-1": 128, "symmetry": "Au (∥ c)", "relative_intensity": 1, "raman_active": false, "kinetic_energy": "O 79%"}, {"frequency_cm-1": 130, "symmetry": "Bu", "relative_intensity": null, "raman_active": false, "kinetic_energy": "Dy 65%, Ba 20%"}, {"frequency_cm-1": 131, "symmetry": "Ag", "relative_intensity": null, "raman_active": true, "kinetic_energy": "Dy 64%, Zn 26%"}, {"frequency_cm-1": 136, "symmetry": "Ag", "relative_intensity": null, "raman_active": true, "kinetic_energy": "Ba 83%"}, {"frequency_cm-1": 138, "symmetry": "Bg", "relative_intensity": null, "raman_active": true, "kinetic_energy": "Dy 87%"}, {"frequency_cm-1": 142, "symmetry": "Eg", "relative_intensity": null, "raman_active": true, "kinetic_energy": "Dy 45%, Zn 32%, O 18%"}, {"frequency_cm-1": 144, "symmetry": "Au (∥ c)", "relative_intensity": 0, "raman_active": false, "kinetic_energy": "Dy 29%, Zn 27%, Ba 23%"}, {"frequency_cm-1": 148, "symmetry": "Eu (⊥ c)", "relative_intensity": 8, "raman_active": false, "kinetic_energy": "Dy 52%, Zn 24%, Ba 17%"}, {"frequency_cm-1": 154, "symmetry": "Bu", "relative_intensity": null, "raman_active": false, "kinetic_energy": "O 62%, Dy 20%"}, {"frequency_cm-1": 155, "symmetry": "Bg", "relative_intensity": null, "raman_active": true, "kinetic_energy": "Dy 52%, Zn 30%"}, {"frequency_cm-1": 166, "symmetry": "Bg", "relative_intensity": null, "raman_active": true, "kinetic_energy": "Dy 44%, Zn 34%"}, {"frequency_cm-1": 167, "symmetry": "Ag", "relative_intensity": null, "raman_active": true, "kinetic_energy": "Zn 64%, Dy 23%", "motion": "shifts ZnO₅ groups"}, {"frequency_cm-1": 168, "symmetry": "Eg", "relative_intensity": null, "raman_active": true, "kinetic_energy": "O 85%", "motion": "turns ZnO₅ groups"}, {"frequency_cm-1": 172, "symmetry": "Eu (⊥ c)", "relative_intensity": 0, "raman_active": false, "kinetic_energy": "Dy 72%, Zn 18%"}, {"frequency_cm-1": 180, "symmetry": "Eu (⊥ c)", "relative_intensity": 15, "raman_active": false, "kinetic_energy": "Dy 45%, Zn 37%"}, {"frequency_cm-1": 182, "symmetry": "Bu", "relative_intensity": null, "raman_active": false, "kinetic_energy": "Zn 49%, O 43%"}, {"frequency_cm-1": 188, "symmetry": "Bg", "relative_intensity": null, "raman_active": true, "kinetic_energy": "Dy 66%, Zn 28%"}, {"frequency_cm-1": 190, "symmetry": "Ag", "relative_intensity": null, "raman_active": true, "kinetic_energy": "Dy 73%, Zn 19%"}, {"frequency_cm-1": 191, "symmetry": "Eg", "relative_intensity": null, "raman_active": true, "kinetic_energy": "O 45%, Dy 35%, Zn 18%"}, {"frequency_cm-1": 199, "symmetry": "Au (∥ c)", "relative_intensity": 3, "raman_active": false, "kinetic_energy": "Zn 39%, Dy 29%, O 25%"}, {"frequency_cm-1": 213, "symmetry": "Au (∥ c)", "relative_intensity": 53, "raman_active": false, "kinetic_energy": "O 86%"}, {"frequency_cm-1": 215, "symmetry": "Bg", "relative_intensity": null, "raman_active": true, "kinetic_energy": "Zn 56%, O 27%, Dy 15%"}, {"frequency_cm-1": 223, "symmetry": "Bu", "relative_intensity": null, "raman_active": false, "kinetic_energy": "O 78%"}, {"frequency_cm-1": 228, "symmetry": "Eu (⊥ c)", "relative_intensity": 36, "raman_active": false, "kinetic_energy": "Zn 40%, O 31%, Dy 29%"}, {"frequency_cm-1": 232, "symmetry": "Eg", "relative_intensity": null, "raman_active": true, "kinetic_energy": "O 52%, Zn 27%, Dy 20%"}, {"frequency_cm-1": 242, "symmetry": "Eu (⊥ c)", "relative_intensity": 36, "raman_active": false, "kinetic_energy": "O 70%, Zn 23%"}, {"frequency_cm-1": 242, "symmetry": "Ag", "relative_intensity": null, "raman_active": true, "kinetic_energy": "Zn 53%, Dy 37%"}, {"frequency_cm-1": 243, "symmetry": "Au (∥ c)", "relative_intensity": 3, "raman_active": false, "kinetic_energy": "O 98%", "motion": "stretches Dy–O"}, {"frequency_cm-1": 245, "symmetry": "Bg", "relative_intensity": null, "raman_active": true, "kinetic_energy": "O 76%", "motion": "turns ZnO₅ groups"}, {"frequency_cm-1": 271, "symmetry": "Au (∥ c)", "relative_intensity": 8, "raman_active": false, "kinetic_energy": "O 81%"}, {"frequency_cm-1": 279, "symmetry": "Bu", "relative_intensity": null, "raman_active": false, "kinetic_energy": "O 94%", "motion": "turns ZnO₅ groups"}, {"frequency_cm-1": 281, "symmetry": "Eu (⊥ c)", "relative_intensity": 75, "raman_active": false, "kinetic_energy": "O 83%", "motion": "bends ZnO₅ groups"}, {"frequency_cm-1": 291, "symmetry": "Eg", "relative_intensity": null, "raman_active": true, "kinetic_energy": "O 93%", "motion": "stretches Dy–O"}, {"frequency_cm-1": 294, "symmetry": "Ag", "relative_intensity": null, "raman_active": true, "kinetic_energy": "O 94%", "motion": "stretches Dy–O"}, {"frequency_cm-1": 302, "symmetry": "Bu", "relative_intensity": null, "raman_active": false, "kinetic_energy": "O 95%", "motion": "bends ZnO₅ groups"}, {"frequency_cm-1": 302, "symmetry": "Bg", "relative_intensity": null, "raman_active": true, "kinetic_energy": "O 85%", "motion": "bends ZnO₅ groups"}, {"frequency_cm-1": 304, "symmetry": "Eg", "relative_intensity": null, "raman_active": true, "kinetic_energy": "O 93%", "motion": "stretches Dy–O"}, {"frequency_cm-1": 311, "symmetry": "Au (∥ c)", "relative_intensity": 74, "raman_active": false, "kinetic_energy": "O 91%", "motion": "stretches Dy–O"}, {"frequency_cm-1": 317, "symmetry": "Ag", "relative_intensity": null, "raman_active": true, "kinetic_energy": "O 97%", "motion": "bends ZnO₅ groups"}, {"frequency_cm-1": 326, "symmetry": "Eu (⊥ c)", "relative_intensity": 100, "raman_active": false, "kinetic_energy": "O 90%", "motion": "stretches Dy–O"}, {"frequency_cm-1": 327, "symmetry": "Bu", "relative_intensity": null, "raman_active": false, "kinetic_energy": "O 94%", "motion": "stretches Zn–O antisymmetrically"}, {"frequency_cm-1": 341, "symmetry": "Ag", "relative_intensity": null, "raman_active": true, "kinetic_energy": "O 97%", "motion": "stretches Dy–O"}, {"frequency_cm-1": 348, "symmetry": "Bg", "relative_intensity": null, "raman_active": true, "kinetic_energy": "O 96%", "motion": "bends ZnO₅ groups"}, {"frequency_cm-1": 354, "symmetry": "Au (∥ c)", "relative_intensity": 2, "raman_active": false, "kinetic_energy": "O 99%", "motion": "stretches Dy–O"}, {"frequency_cm-1": 354, "symmetry": "Eg", "relative_intensity": null, "raman_active": true, "kinetic_energy": "O 99%", "motion": "bends ZnO₅ groups"}, {"frequency_cm-1": 371, "symmetry": "Bu", "relative_intensity": null, "raman_active": false, "kinetic_energy": "O 99%", "motion": "bends ZnO₅ groups"}, {"frequency_cm-1": 373, "symmetry": "Eg", "relative_intensity": null, "raman_active": true, "kinetic_energy": "O 99%", "motion": "stretches Dy–O"}, {"frequency_cm-1": 393, "symmetry": "Au (∥ c)", "relative_intensity": 0, "raman_active": false, "kinetic_energy": "O 99%", "motion": "stretches Dy–O"}, {"frequency_cm-1": 399, "symmetry": "Eu (⊥ c)", "relative_intensity": 6, "raman_active": false, "kinetic_energy": "O 91%"}, {"frequency_cm-1": 414, "symmetry": "Ag", "relative_intensity": null, "raman_active": true, "kinetic_energy": "O 95%", "motion": "bends ZnO₅ groups"}, {"frequency_cm-1": 434, "symmetry": "Bu", "relative_intensity": null, "raman_active": false, "kinetic_energy": "O 99%", "motion": "stretches Zn–O antisymmetrically"}, {"frequency_cm-1": 435, "symmetry": "Eu (⊥ c)", "relative_intensity": 11, "raman_active": false, "kinetic_energy": "O 98%", "motion": "stretches Dy–O"}, {"frequency_cm-1": 439, "symmetry": "Au (∥ c)", "relative_intensity": 14, "raman_active": false, "kinetic_energy": "O 99%", "motion": "stretches Zn–O antisymmetrically"}, {"frequency_cm-1": 461, "symmetry": "Bg", "relative_intensity": null, "raman_active": true, "kinetic_energy": "O 98%", "motion": "stretches Dy–O"}, {"frequency_cm-1": 467, "symmetry": "Eu (⊥ c)", "relative_intensity": 8, "raman_active": false, "kinetic_energy": "O 97%", "motion": "stretches Dy–O"}, {"frequency_cm-1": 470, "symmetry": "Ag", "relative_intensity": null, "raman_active": true, "kinetic_energy": "O 98%", "motion": "bends ZnO₅ groups"}, {"frequency_cm-1": 471, "symmetry": "Bg", "relative_intensity": null, "raman_active": true, "kinetic_energy": "O 95%"}, {"frequency_cm-1": 476, "symmetry": "Eg", "relative_intensity": null, "raman_active": true, "kinetic_energy": "O 99%", "motion": "stretches Zn–O antisymmetrically"}, {"frequency_cm-1": 493, "symmetry": "Ag", "relative_intensity": null, "raman_active": true, "kinetic_energy": "O 89%", "motion": "stretches Zn–O antisymmetrically"}, {"frequency_cm-1": 493, "symmetry": "Bg", "relative_intensity": null, "raman_active": true, "kinetic_energy": "O 98%", "motion": "bends ZnO₅ groups"}, {"frequency_cm-1": 513, "symmetry": "Eu (⊥ c)", "relative_intensity": 1, "raman_active": false, "kinetic_energy": "O 96%", "motion": "stretches Dy–O"}, {"frequency_cm-1": 541, "symmetry": "Bg", "relative_intensity": null, "raman_active": true, "kinetic_energy": "O 94%", "motion": "stretches Zn–O antisymmetrically"}, {"frequency_cm-1": 566, "symmetry": "Ag", "relative_intensity": null, "raman_active": true, "kinetic_energy": "O 98%", "motion": "stretches Zn–O antisymmetrically"}, {"frequency_cm-1": 576, "symmetry": "Eu (⊥ c)", "relative_intensity": 2, "raman_active": false, "kinetic_energy": "O 98%", "motion": "stretches Dy–O"}, {"frequency_cm-1": 580, "symmetry": "Ag", "relative_intensity": null, "raman_active": true, "kinetic_energy": "O 100%", "motion": "stretches Zn–O symmetrically"}, {"frequency_cm-1": 595, "symmetry": "Bg", "relative_intensity": null, "raman_active": true, "kinetic_energy": "O 98%", "motion": "stretches Zn–O symmetrically"}, {"frequency_cm-1": 600, "symmetry": "Eu (⊥ c)", "relative_intensity": 0, "raman_active": false, "kinetic_energy": "O 99%", "motion": "stretches Zn–O symmetrically"}]}, "structure": {"cell": {"a": 13.743, "c": 5.701}, "sites": [["Ba", "2a", 0, 0, 0], ["Ba", "8h", 0.1392, 0.4649, 0], ["Dy", "8h", 0.1676, 0.7527, 0], ["Dy", "8h", 0.3571, 0.5881, 0], ["Zn", "8h", 0.0406, 0.2509, 0], ["O", "2b", 0, 0, 0.5], ["O", "8h", 0.037, 0.6284, 0], ["O", "16i", 0.0476, 0.8221, 0.2491], ["O", "16i", 0.1476, 0.2583, 0.2467]], "relaxed_in": "r²SCAN", "starting_structure": "a measured one from the Crystallography Open Database"}, "ground_state": {"method": "r²SCAN", "program": "our DFT code", "energy_above_hull_meV_per_atom": 0, "magnetic_order_without_4f_moments": "none"}, "notes_on_the_results": {"notes": ["The Born charges, as means over directions and each element's atoms, are 2.74 for Ba, 3.75 for Dy, 2.09 for Zn and −2.48 for O. A line's dipole needn't follow from the mean Born charges, since their principal values run from −3.03 to −1.95 for O."]}, "run_times": {"this_property": ["Our DFT code, r²SCAN DFPT Γ-point phonons, permittivity and Born charges with their ground state (38 atoms, 24 k-points, 24-point k-mesh for the field's response in a reduced basis): 42 min on 16 vCPUs (Intel Xeon)."]}}